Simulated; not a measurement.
{"formula": "CuAuSe4", "space_group": "P2_1/m", "property": "point defect", "of": {"defect": "I on Se's site", "site": ["Se", "2e", 0.6541, 0.25, 0.0675]}, "method": {"name": "DD-RSH-CAM supercell at one k-point, with the atoms held where r²SCAN left them after a search in PBEsol, and corrected for its size", "program": "VASP 6.6.1, with our DFT code for the band gap and the permittivities, and pydefect 0.10.1 for the correction", "known_error": "Seventeen donors' levels were 0.19 eV from measured ones on average, but the six deeper than 0.1 eV were 0.4 off and the worst 1.7."}, "notes": ["Charges from +1 to −1 were calculated, in a supercell of 48 atoms whose images lie 11.0 Å apart. There, at one mean-value k-point, away from Γ, VASP relaxed twelve defect structures with PBEsol, and then, with r²SCAN, the best at each charge that the defect held. A relaxation stops, often at its first step in the second functional, once it is predicted to gain under 4 meV more in the first or 8 meV in the second, and that gain is counted. One that runs out of steps may have up to 50 meV left. The size correction (after Kumagai and Oba) uses a static permittivity of 12 to 22 by axis. Of three sites it is on the one that is lowest at a charge of +1, by 0.10 and 0.10 eV in PBEsol. Its other charges were started only there, and on another site its levels may differ.", "Only the nearest neighbours are listed, so longer bonds may be left out.", "A shallow level's depth isn't the hybrid's own, since the model takes its mass and permittivity from the study in r²SCAN.", "The remaining notes are on the crystal's structure and ground state.", "r²SCAN puts Cu's and Ag's filled d levels too high, so such a compound's gap is typically 0.6 to 1.1 eV too narrow, and can close."], "caution": "Some of these results are doubtful; see the notes after them.", "structure": {"cell": {"a": 4.488, "b": 7.453, "c": 8.124, "beta": 93.62}, "sites": [["Cu", "2e", 0.4605, 0.25, 0.3385], ["Au", "2a", 0, 0, 0], ["Se", "2e", 0.5676, 0.25, 0.632], ["Se", "2e", 0.6541, 0.25, 0.0675], ["Se", "4f", 0.1038, 0.4995, 0.3054]], "relaxed_in": "r²SCAN", "starting_structure": "a measured one from the Crystallography Open Database"}, "values": {"host_band_gap_eV": 0.4, "stable_charges": [1, 0], "further_charges_may_be_stable": true, "transition_levels": [{"charges": "+1/0", "above_valence_band_eV": 0.38, "below_conduction_band_eV": 0.02, "kind": "shallow donor"}]}, "ground_state": {"method": "r²SCAN", "program": "our DFT code", "energy_above_hull_meV_per_atom": 0, "magnetic_order": "none"}, "notes_on_the_results": {"notes": ["VASP then ran DD-RSH-CAM on two of the defect's structures and on the perfect cell, with the atoms held. Those are the states that were stable in r²SCAN or might become so, and the hybrid hasn't tested any other charge. The valence-band top is the perfect cell's highest level, moved by r²SCAN's step from its k-point to the true top, and the gap of 0.4 eV is DD-RSH-CAM's by our DFT code. These values leave out spin–orbit coupling, which widens the ground state's gap by 0.02 eV. DD-RSH-CAM's share of exact exchange falls from 100% at short range to 6% at long range, which is the inverse of the crystal's electronic permittivity, and is half way between at 0.4 Å. Where a band edge is made of d levels whose shell isn't full, DD-RSH-CAM's gap can be far too wide: by 1 to 3 eV in the monoxides from MnO to NiO (Liu et al., 2020, J. Phys.: Condens. Matter 32, 015502). In our tests it is 0.7 eV too wide in TiO₂, whose shell is empty, and in LiCoO₂, whose cobalt has no moment, it is 6.5 eV where HSE06 gives 4.2. In our tests DD-RSH-CAM gives Cu₂O its measured gap, but makes those of CuCl, CuBr and CuI 0.5 to 0.8 eV too wide.", "As the Fermi level rises through the gap, the defect's charge goes from +1 to 0. (+1/0) is shallow: no deeper state of its electron was found, and a hydrogen-like model with a calculated band mass of 0.36 free-electron masses binds it by roughly 0.017 eV. No negative state was found to be stable in the gap.", "Counting from the valence-band top, the study from r²SCAN's energies, in HSE06's gap of 0.5 eV, has (+1/0) shallow, about 0.017 eV from the conduction-band bottom by a hydrogen-like model.", "At a charge of +1, it has 2 Au at 2.69 Å and 1 Cu at 2.72 Å, where Se had 1 Cu at 2.42 Å and 2 Au at 2.51 Å.", "At a charge of −1 the extra electrons spread widely from each of the search's usual starting structures that settled in PBEsol, whose conduction band lies too low. So four distorted starting structures were relaxed again at a k-point where that band lies 0.17 eV higher. None gave a settled structure with those electrons localised in the gap. A DX centre isn't ruled out."]}, "run_times": {"this_property": ["Our DFT code, r²SCAN DFPT permittivity and Born charges with their ground state (12 atoms, 160 k-points, further k-points of its own for the field's response): 3.2 min on 16 vCPUs (AMD EPYC).", "Our DFT code, RPA@r²SCAN dielectric matrix at one q-point with its ground state (12 atoms, 2 k-points, 1,131 empty bands, 150 eV screening cutoff): 54 s on 16 vCPUs (Intel Xeon).", "Our DFT code, DD-RSH-CAM single point, 2 runs (12 atoms, 54 k-points): 2.1 to 3.3 min each on 16 vCPUs (Intel Xeon).", "Our DFT code, DD-RSH-CAM's screened stand-in single point with band energies (12 atoms, 54 k-points, bands at 8 k-points): 7.2 min on 16 vCPUs (Intel Xeon).", "Our DFT code, r²SCAN single point (12 atoms, 45 k-points): 13 s on 4 vCPUs (Intel Xeon).", "Our DFT code, HSE06 single point with band energies (12 atoms, 54 k-points, bands at 8 k-points): 5.4 min on 16 vCPUs (Intel Xeon).", "Our DFT code, HSE06 single point (12 atoms, 54 k-points): 2.1 min on 16 vCPUs (Intel Xeon).", "Our DFT code, r²SCAN single point with band energies (12 atoms, 72 k-points, bands at 4 k-points): 19 s on 4 vCPUs (Intel Xeon).", "Our DFT code, r²SCAN DFPT Γ-point phonons, permittivity and Born charges with their ground state (12 atoms, 160 k-points, further k-points of its own for the field's response): 6.1 min on 16 vCPUs (AMD EPYC).", "pydefect, finite-size charge corrections, 13 runs: 2 to 4 s each on 4 vCPUs, summing to 36 s.", "Its runs, timed or not, include those on the perfect crystal, and the semilocal search for the defect's structures."]}}